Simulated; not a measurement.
{"formula": "LiAl", "space_group": "Fd-3m", "property": "relaxed structure and ground state", "method": {"name": "vdW-DF3-opt2", "program": "VASP 6.6.1", "in_general": "The crystal is relaxed with density functional theory in VASP, a plane-wave PAW code, using vdW-DF3-opt2, a nonlocal van der Waals functional, with spin. DFT starts from a learned potential's guess (PET-MAD or PET-OMat) where that lies near the starting structure, and from the starting structure too where the guess goes far. A few collinear magnetic orders are tried wherever a moment survives, and the relaxation keeps the starting symmetry unless such an order lowers it. All this is at 0 K, for perfectly ordered crystals, without zero-point energy, spin–orbit coupling or a Hubbard U. VASP gives the energies, forces and stresses, and our own optimiser moves the atoms and the cell, with the stress corrected for the finite cutoff."}, "values": {"volume_Å3_per_atom": 15.85, "density_g_per_cm3": 1.78, "formation_energy_eV_per_atom": -0.202, "band_gap_eV": 0.0, "magnetic_order": "none"}, "structure": {"origin_choice": 2, "cell": {"a": 6.33}, "sites": [["Li", "8a", 0.125, 0.125, 0.125], ["Al", "8b", 0.375, 0.375, 0.375]], "relaxed_in": "vdW-DF3-opt2", "starting_structure": "a calculated one from the Materials Project", "before_relaxation": {"space_group": "Fd-3m", "origin_choice": 2, "cell": {"a": 6.327}, "sites": [["Li", "8a", 0.125, 0.125, 0.125], ["Al", "8b", 0.375, 0.375, 0.375]]}}, "notes_on_the_results": {"notes": ["Relaxed LiAl: space group Fd-3m, 4 atoms in the primitive cell, 15.85 Å³ per atom, 1.78 g/cm³", "Neighbours: Li has 10 Al (4 at 2.74 and 6 at 3.17 Å) and 4 Li at 2.74 Å. Al has 10 Li (4 at 2.74 and 6 at 3.17 Å) and 4 Al at 2.74 Å.", "Formation energy: −0.202 eV per atom, from bcc Li (space group Im-3m) and fcc Al (space group Fm-3m).", "Magnetism: no moments survive from a start with parallel spins.", "Band gap (vdW-DF3-opt2): none, as the valence and conduction bands overlap, by at least 0.46 eV. The density of states at the Fermi level, averaged over about 0.1 eV, is 0.20 per eV per atom."]}, "run_times": {"this_calculation": ["VASP, vdW-DF3-opt2 single point (4 atoms, 4×4×4 k-mesh, spin-polarised, light settings): 15 s on 16 vCPUs (AMD EPYC).", "The learned potential PET-OMat, finite-difference Hessian to precondition DFT's relaxation, 2 runs (4 atoms): 13 to 15 s each on 4 vCPUs (AMD EPYC).", "VASP, vdW-DF3-opt2 relaxation, 2 runs (4 atoms): 16 s (7×7×7 k-mesh, 2 steps) and 32 s (12×12×12 k-mesh, 3 steps) on 16 vCPUs (AMD EPYC).", "VASP, vdW-DF3-opt2 single point with band energies (4 atoms, 9×9×9 k-mesh, bands at 290 k-points): 28 s on 16 vCPUs (AMD EPYC).", "Together these used 26 vCPU-minutes."]}}